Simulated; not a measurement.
{"formula": "Y12Ni5Sn", "space_group": "Immm", "property": "orbital make-up of the electronic states", "method": {"name": "r²SCAN, with Löwdin's projections of the states", "program": "our DFT code", "known_error": "In our tests on 61 crystals, our DFT code and VASP agreed within 0.05 eV on a centre and 1 point on a share nine times in ten, but another choice of orbitals often changes a share by 10 to 60% of itself, and typically moves a centre by 0.1 eV, or by 0.3 for an early metal's d and 0.7 for a metal's p."}, "notes": ["Our DFT code projects the states on free atoms' orbitals, made orthogonal by Löwdin's method, and our own script averages over energy, so counts and shares are approximate.", "A shell's centre is the mean energy of the middle 80% of its filled states, over all its element's atoms, and its marks are the means around their 10% and 90% points. Its count includes its share of the bonds, so a formally empty shell has one too.", "Energies are from the Fermi level, and states are counted down to −12 eV, or −17 for Y 4d, Sn 5s and Sn 5p. A shell may have gaps between its marks, so its centre is a mean and needn't be a level. Weight in a distant band can pull a mark far out, and the centre too.", "Densities of states are of both spins, and are converged to about 5%, except beside narrow peaks and in dips. Those at the Fermi level are averaged over about 0.1 eV, so beside a steep edge they take in its tail.", "The rest of the states lies in shells that aren't named, such as most elements' outer s, or in no orbital, as between the atoms. Most metals' empty p shells aren't projected on, so their neighbours' counts and shares take in part of that weight.", "The d shell of Y is wide enough to take in part of the neighbours' states, so its weight in the filled states and at the Fermi level can be too high.", "These states are calculated without spin–orbit coupling, which would split Sn 5p."], "values": {"filled_shells": {"Y 4d": {"electrons_per_atom": 2.1, "centre_eV": -1.54, "lower_mark_eV": -3.2, "upper_mark_eV": -0.2}, "Ni 3d": {"electrons_per_atom": 8.9, "centre_eV": -2.05, "lower_mark_eV": -2.7, "upper_mark_eV": -1.3}, "Sn 5s": {"electrons_per_atom": 1.4, "centre_eV": -7.6, "lower_mark_eV": -7.7, "upper_mark_eV": -5.8}, "Sn 5p": {"electrons_per_atom": 3.3, "centre_eV": -2.18, "lower_mark_eV": -3.4, "upper_mark_eV": -0.8}}, "states_at_the_fermi_level_per_eV_per_atom": 0.89, "mean_states_per_eV_per_atom_in_ranges_from_the_fermi_level": {"−1.5 to 0 eV": 0.84, "−0.3 to 0 eV": 0.88, "0 to 0.3 eV": 0.75, "0 to 1.5 eV": 1.08}, "shares_at_the_fermi_level_percent": {"Y 4d": 67, "Ni 3d": 12, "Sn 5p": 2, "the rest": 19}, "states_at_the_fermi_level_per_eV_per_atom_of_its_element": {"Y 4d": 0.9, "Ni 3d": 0.38, "Sn 5s": 0.012, "Sn 5p": 0.34}}, "structure": {"cell": {"a": 9.389, "b": 9.658, "c": 9.89}, "sites": [["Y", "8l", 0, 0.1921, 0.2072], ["Y", "8m", 0.3059, 0, 0.3232], ["Y", "8n", 0.2979, 0.1815, 0], ["Ni", "2a", 0, 0, 0], ["Ni", "4g", 0, 0.3674, 0], ["Ni", "4j", 0.5, 0, 0.1239], ["Sn", "2c", 0.5, 0.5, 0]], "relaxed_in": "r²SCAN", "starting_structure": "a calculated one from the Alexandria database"}, "ground_state": {"method": "r²SCAN", "program": "our DFT code", "energy_above_hull_meV_per_atom": 0, "magnetic_order": "none"}, "notes_on_the_results": {"notes": ["Within 1.5 eV of the Fermi level the density of states, per eV and atom and averaged over about 0.1 eV, is highest (1.55) at +1.10 eV. Within 1.5 eV of the Fermi level it is lowest (0.66) at +0.30 eV."]}, "run_times": {"this_property": ["Our DFT code, r²SCAN single point with density of states (18 atoms, 6×6×6 k-mesh, 10×10×10 k-mesh for the density of states): 95 s on 16 vCPUs (AMD EPYC)."]}}